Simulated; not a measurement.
{"formula": "HfZrAs", "space_group": "Pnma", "property": "relaxed structure and formation energy", "method": {"name": "r²SCAN", "program": "dft", "known_error": "On compounds other than oxides and halides in our tests, it missed measured formation enthalpies by 0.06 eV per atom and volumes by 1.6% on average. Its competing phases and elements may have used any of our builds. Put on one zero, their energies agreed within 0.13 meV per atom in nine of ten, but about one magnetic run in fifty ended in another state."}, "notes": ["A learned potential took the relaxation's first steps, and DFT finished it. No distortion of lower symmetry was looked for, except any that an order of spins or orbitals brings, so the crystal may be unstable against one.", "The values with spin–orbit coupling rest on a further run, with no atom moved. All the others leave it out.", "The hull is built from a list of measured and predicted phases of these elements, in the same method. Most of those were relaxed by a learned potential and then loosely by DFT, which in a few left the potential's cell as it was.", "In our tests the cohesive energies of 22 transition metals missed by 0.4 eV per atom on average, and a compound carries its elements' errors in proportion.", "The states at the Fermi level are averaged over about 0.1 eV.", "The formation energy is relative to hcp Hf, ω-Zr (lower in r²SCAN than its usual form) and black As (not its usual form)."], "caution": "Some of these results are doubtful; see the notes after them.", "structure": {"cell": {"a": 7.196, "b": 3.671, "c": 8.879}, "sites": [["Hf", "4c", 0.1427, 0.25, 0.063], ["Zr", "4c", 0.0302, 0.25, 0.6705], ["As", "4c", 0.2621, 0.25, 0.3557]], "relaxed_in": "r²SCAN", "before_relaxation": {"source": "a calculated one from the Alexandria database", "space_group": "Pnma", "cell": {"a": 7.209, "b": 3.687, "c": 8.919}, "sites": [["Hf", "4c", 0.1429, 0.25, 0.0632], ["Zr", "4c", 0.0307, 0.25, 0.6711], ["As", "4c", 0.262, 0.25, 0.3559]]}}, "values": {"formation_energy_eV_per_atom": -0.971, "energy_above_hull_meV_per_atom": 16, "cohesive_energy_eV_per_atom": 5.95, "band_gap_eV": 0.0, "states_at_fermi_level_per_eV_per_atom": 0.68, "unenhanced_sommerfeld_coefficient_mJ_per_K2_per_mol_of_atoms": 1.6, "density_g_per_cm3": 9.76, "volume_Å3_per_atom": 19.55, "magnetic_order": "none", "formation_energy_with_spin_orbit_eV_per_atom": -0.973, "band_gap_with_spin_orbit_eV": 0.0, "states_at_fermi_level_with_spin_orbit_per_eV_per_atom": 0.69, "dimensions_of_bonding": 3, "is_polar": false, "nearest_neighbours_Å": {"Hf–As": 2.69, "Zr–As": 2.8}, "neighbours": {"Hf": "4 As (2 at 2.69, 1 at 2.74 and 1 at 2.83 Å), 4 Hf (2 at 2.97 and 2 at 3.67 Å) and 6 Zr at 3.13 to 3.58 Å", "Zr": "5 As (2 at 2.80, 2 at 2.88 and 1 at 3.26 Å), 6 Hf at 3.13 to 3.58 Å and 4 Zr (2 at 3.57 and 2 at 3.67 Å)", "As": "4 Hf (2 at 2.69, 1 at 2.74 and 1 at 2.83 Å) and 5 Zr (2 at 2.80, 2 at 2.88 and 1 at 3.26 Å)"}, "lowest_mixture_of_other_formulas": [{"formula": "Zr3As2", "space_group": "Pnma", "share_of_atoms": 0.556, "formation_energy_eV_per_atom": -1.201, "structure_is_from": "the Materials Project"}, {"formula": "Hf3As", "space_group": "C2/c", "share_of_atoms": 0.444, "formation_energy_eV_per_atom": -0.719, "structure_is_from": "the Materials Project"}], "energy_above_that_mixture_meV_per_atom": 16}, "notes_on_the_results": {"notes": ["Through its 4 As, Hf shares edges with 2 Hf and 6 Zr, and corners with 8 Hf (Hf–As–Hf 86 to 137°) and 8 Zr. Through its 5 As, Zr shares edges with 6 Hf and 6 Zr, and corners with 8 Hf and 8 Zr (Zr–As–Zr 139°).", "Learned potentials relaxed some other structures of this formula and put them higher, and DFT didn't calculate them, so one may still be lower. The nearest is in space group I4/mmm, and is estimated to lie about 55 meV per atom higher.", "The relaxed crystal is itself among the listed phases, one from Alexandria.", "No lower state came from starting with parallel or opposed spins."]}, "run_times": {"relaxation_and_ground_state": ["The learned potential PET-MAD, first guess at the structure, which DFT may not use (12 atoms): 16 s on 4 vCPUs (AMD EPYC).", "r²SCAN single point, 8 runs (12 atoms): from 18 s (160 k-points, light settings) to 76 s (144 k-points, spin-polarised, light settings) on 4 vCPUs, summing to 3.9 min.", "r²SCAN single point (12 atoms, 144 k-points, light settings): 3 s on one H100 GPU.", "r²SCAN single point, 3 runs (spin-polarised, light settings): from 17 s (12 atoms, 144 k-points) to 62 s (24 atoms, 80 k-points) on 16 vCPUs, summing to 1.7 min.", "r²SCAN relaxation (12 atoms, 168 k-points, 7 steps): 29 s on 4 vCPUs (AMD EPYC).", "r²SCAN single point with band energies (12 atoms, 192 k-points, bands at 198 k-points): 35 s on 4 vCPUs (AMD EPYC 9R45).", "r²SCAN single point with density of states (12 atoms, 108 k-points, 864-point k-mesh for the density of states): 49 s on 4 vCPUs (Intel Xeon Platinum 8259CL).", "r²SCAN+SOC single point with density of states (12 atoms, 108 k-points, 864-point k-mesh for the density of states): 52 s on 16 vCPUs (AMD EPYC).", "Together these used 65 vCPU-minutes and 3 s of an H100."]}}